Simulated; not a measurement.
{"formula": "La2MgCu2", "space_group": "P4/mbm", "property": "phonon-limited electrical resistivity", "method": {"name": "Harmonic phonons and their coupling to the electrons by linear response in r²SCAN, without spin–orbit coupling, and then the Boltzmann equation, whose result our own script scales to the converged plasma energy", "program": "dft", "known_error": "In our tests it gave 0.35 to 1.6 times the measured resistivities of 37 compounds, and typically 0.85 times."}, "notes": ["The mesh of phonons stands for a supercell 11 Å wide. The electrons' smearing of 0.4 eV, with which the phonons were calculated, can hide a weak charge-density wave. For the sums over the Fermi surface, the phonons and their coupling were interpolated onto a much denser mesh.", "The resistivity that is given without an axis is the inverse of the conductivity's mean over directions, the mean free path is a mean too, and the plasma energy a root mean square.", "Spin fluctuations are left out, and if they are strong here they would add to the resistivity.", "In our tests on 20 superconductors, λ in r²SCAN was typically 1.5 times the value inferred from experiment."], "caution": "Some of these results are doubtful; see the notes after them.", "structure": {"cell": {"a": 7.984, "c": 3.87}, "sites": [["La", "4g", 0.1725, 0.6725, 0], ["Mg", "2b", 0, 0, 0.5], ["Cu", "4h", 0.3816, 0.8816, 0.5]], "relaxed_in": "r²SCAN", "starting_structure": "a measured one from the Crystallography Open Database"}, "values": {"resistivity_300K_microohm_cm": 79, "resistivity_by_axis_300K_microohm_cm": {"a": 81, "c": 76}, "resistivity_rise_300K_percent_per_K": 0.34, "resistivity_77K_microohm_cm": 17, "resistivity_of_8nm_wire_along_best_of_three_axes_300K_microohm_cm": 90, "current_weighted_mean_free_path_300K_nm": 2.4, "drude_lifetime_300K_fs": 5.4, "electronic_thermal_conductivity_by_wiedemann_franz_300K_W_per_m_K": 9.2, "plasma_energy_eV": 3.4, "plasma_energy_by_axis_eV": {"a": 3.4, "c": 3.4}, "root_mean_square_fermi_speed_1e6_m_per_s": 0.34, "states_of_both_spins_at_fermi_level_per_eV_per_atom": 0.92, "electron_phonon_coupling_lambda": 0.75, "transport_electron_phonon_coupling": 0.75, "phonon_energy_below_which_half_of_the_transport_coupling_lies_meV": 8.8, "phonon_energy_below_which_half_of_the_resistivity_at_77K_lies_meV": 8.3}, "ground_state": {"method": "r²SCAN", "program": "dft", "energy_above_hull_meV_per_atom": 0, "magnetic_order": "none"}, "notes_on_the_results": {"notes": ["In μΩ cm, the resistivity is 1207 times the transport coupling, λ_tr, over the square of the plasma energy in eV, times 0.98 for how fully 300 K excites the phonons, and times 1.01 for the rest: the current favours the states that scatter least, and the bands change within kT of the Fermi level. The rise with temperature and the value at 77 K are by Ziman's formula, which at 77 K lay 10 to 80% above the full Boltzmann equation in our tests.", "The mean free path is so short that a real crystal's resistivity would begin to saturate, below the value given. The wire is a square one along c, the best of three directions at right angles, whose walls scatter every electron diffusely. Wires in other directions may differ: in our two tests on cubic metals, they gave up to 7% more in NiAl, and about twice as much in ReO₃.", "The mean free path isn't scaled to the converged plasma energy, and its convergence with the mesh for the Fermi surface wasn't checked. With an eighth of the points on the mesh for the Fermi surface, the resistivity comes out 8% lower, and changes by up to 10% along single directions, and the wire's differs by 13%. That is usually mostly the coarser mesh's own error, and no error bar. The full mesh's density of states is within 3% of the converged one. The phonons' own mesh wasn't refined. At q = (0.5, 0, 0), q = (0.5, 0, 0.5), q = (0.5, 0.5, 0) and q = (0.5, 0.5, 0.5) in the reciprocal axes of the cell that is given, where a distortion would double the primitive cell, the phonons are merely interpolated, so an instability there could be missed."]}, "run_times": {"this_property": ["r²SCAN single point, 2 runs (10 atoms): 10 s (32 k-points) and 18 s (350 k-points) on 4 vCPUs (AMD EPYC).", "r²SCAN relaxation (10 atoms, 160 k-points, 2 steps): 7 s on 16 vCPUs (AMD EPYC).", "r²SCAN DFPT electron–phonon coupling with its ground state, Boltzmann resistivity and Eliashberg equations (10 atoms, 108 k-points, 4-point q-mesh, 2,048-point fine k- and q-mesh): 26 min on 60 vCPUs (Intel Xeon).", "Together these used 26 vCPU-hours."]}}